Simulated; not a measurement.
{"formula": "NaZnFe2(PO4)3", "space_group": "P2_12_12_1", "property": "relaxed structure and formation energy", "method": {"name": "r²SCAN+U (U = 2.5 eV on Fe)", "program": "dft", "known_error": "On oxides and halides with a U in our tests, it missed measured formation enthalpies by 0.03 eV per atom and volumes by 1% on average. Its competing phases and elements may have used any of our builds. Put on one zero, their energies agreed within 0.13 meV per atom in nine of ten, but about one magnetic run in fifty ended in another state."}, "notes": ["A learned potential took the relaxation's first steps, and DFT finished it. No distortion of lower symmetry was looked for, except any that an order of spins or orbitals brings, so the crystal may be unstable against one.", "The hull is built from a list of measured and predicted phases of these elements, in the same method. Most of those were relaxed by a learned potential and then loosely by DFT, which in a few left the potential's cell as it was.", "The energies of the metals with a U, and of O₂, F₂ and Cl₂, each have a shift that is fitted to measured formation enthalpies.", "A label such as Fe1 counts that element's sites, in the structure's order.", "Our list of phases has no other structure of this formula, so none was compared.", "In our tests on oxides, the gap in r²SCAN with a U missed measured ones by 0.5 eV on average, and was about as often too wide as too narrow.", "r²SCAN+U can choose the wrong magnetic order, or give one to a crystal that really has none."], "structure": {"cell": {"a": 5.113, "b": 12.178, "c": 15.008}, "sites": [["Na", "4a", 0.0451, 0.0221, 0.2107], ["Zn", "4a", 0.0722, 0.2923, 0.7422], ["Fe", "4a", 0.0079, 0.2872, 0.1385], ["Fe", "4a", 0.2414, 0.919, 0.008], ["P", "4a", 0.0134, 0.5429, 0.6594], ["P", "4a", 0.021, 0.364, 0.9231], ["P", "4a", 0.0971, 0.2614, 0.3661], ["O", "4a", 0.0106, 0.3107, 0.014], ["O", "4a", 0.0228, 0.0084, 0.939], ["O", "4a", 0.0365, 0.8693, 0.1045], ["O", "4a", 0.0372, 0.7208, 0.2209], ["O", "4a", 0.0442, 0.9471, 0.7789], ["O", "4a", 0.0415, 0.9867, 0.5718], ["O", "4a", 0.0508, 0.175, 0.4398], ["O", "4a", 0.1143, 0.7181, 0.8508], ["O", "4a", 0.1772, 0.1385, 0.8194], ["O", "4a", 0.1773, 0.8087, 0.6418], ["O", "4a", 0.203, 0.4182, 0.1748], ["O", "4a", 0.2124, 0.6484, 0.3765]], "relaxed_in": "r²SCAN+U (U = 2.5 eV on Fe)", "before_relaxation": {"source": "a measured one from the Crystallography Open Database", "space_group": "P2_12_12_1", "cell": {"a": 5.124, "b": 12.213, "c": 15.072}, "sites": [["Na", "4a", 0.0429, 0.0204, 0.211], ["Zn", "4a", 0.0698, 0.2921, 0.7426], ["Fe", "4a", 0.0058, 0.2883, 0.1363], ["Fe", "4a", 0.2421, 0.9198, 0.0077], ["P", "4a", 0.0151, 0.543, 0.6586], ["P", "4a", 0.0162, 0.3636, 0.9225], ["P", "4a", 0.0945, 0.2609, 0.3674], ["O", "4a", 0.0078, 0.3096, 0.0126], ["O", "4a", 0.0233, 0.0088, 0.9391], ["O", "4a", 0.0368, 0.8684, 0.1024], ["O", "4a", 0.0425, 0.7213, 0.2192], ["O", "4a", 0.042, 0.947, 0.78], ["O", "4a", 0.0432, 0.9871, 0.5716], ["O", "4a", 0.0541, 0.1745, 0.441], ["O", "4a", 0.1171, 0.7191, 0.8496], ["O", "4a", 0.1754, 0.1382, 0.8201], ["O", "4a", 0.1845, 0.8099, 0.6423], ["O", "4a", 0.2011, 0.417, 0.1726], ["O", "4a", 0.2199, 0.6499, 0.3744]]}}, "values": {"formation_energy_eV_per_atom": -2.262, "energy_above_hull_meV_per_atom": 6, "band_gap_eV": 2.78, "gap_is_direct": false, "least_direct_gap_eV": 2.79, "density_g_per_cm3": 3.45, "volume_Å3_per_atom": 12.3, "magnetic_order": "ferrimagnetic", "kind_of_order_is_decided_in_this_method": true, "net_moment_μB_per_formula_unit": 0.0, "dimensions_of_bonding": 3, "is_polar": false, "nearest_neighbours_Å": {"P–O": 1.51, "Fe–O": 1.86, "Zn–O": 1.92, "Na–O": 2.37}, "neighbours": {"Na": "8 O at 2.37 to 2.97 Å [1 more O at 3.20 Å]", "Zn": "6 O at 1.92 to 2.41 Å [ZnO₆ octahedron, uneven bonds, angles 65 to 110°]", "Fe1": "6 O at 1.89 to 2.27 Å [FeO₆ octahedron, uneven bonds, angles 76 to 104°]", "Fe2": "4 O (1 at 1.86, 2 at 1.87 and 1 at 1.89 Å) [FeO₄ tetrahedron, angles 98 to 123°]", "P1, P2 and P3": "4 O at 1.51 to 1.56 Å", "O1, O2 and O7": "1 P at 1.51 to 1.55 Å and 1 Fe at 1.87 to 1.89 Å (P–O–Fe 136 to 163°)", "O3 and O11": "1 P at 1.54 to 1.55 Å, 1 Fe at 1.89 to 1.96 Å (P–O–Fe 133 to 138°) and 1 Na at 2.45 to 2.48 Å", "O4": "1 P at 1.56 Å, 1 Zn at 2.03 Å, 1 Fe at 2.27 Å and 1 Na at 2.66 Å", "O5": "1 P at 1.52 Å, 1 Zn at 2.00 Å (P–O–Zn 140°) and 1 Na at 2.37 Å", "O6": "1 P at 1.53 Å, 1 Fe at 1.86 Å (P–O–Fe 139°) and 1 Na at 2.97 Å", "O8": "1 P at 1.51 Å and 1 Zn at 1.92 Å (P–O–Zn 121°)", "O9 and O10": "1 P at 1.55 to 1.56 Å, 1 Fe at 1.99 to 2.02 Å, 1 Zn at 2.17 to 2.27 Å and 1 Na at 2.71 to 2.92 Å", "O12": "1 P at 1.54 Å, 1 Fe at 2.04 Å (P–O–Fe 128°), 1 Zn at 2.41 Å and 1 Na at 2.41 Å"}, "shortest_distances_of_other_pairs_Å": {"Zn–Fe": 3.02, "Na–P": 3.19, "Na–Zn": 3.38, "Na–Fe": 3.41}, "lowest_mixture_of_other_formulas": [{"formula": "NaZnFe(PO4)2", "space_group": "P-1", "share_of_atoms": 0.684, "formation_energy_eV_per_atom": -2.301, "structure_is_from": "the Materials Project"}, {"formula": "FePO4", "space_group": "P-1", "share_of_atoms": 0.316, "formation_energy_eV_per_atom": -2.197, "structure_is_from": "the Materials Project"}], "energy_above_that_mixture_meV_per_atom": 6}, "measured": ["Measured at an unlisted temperature: a = 5.124 Å, b = 12.213 Å and c = 15.072 Å (Hidouri et al., Acta Crystallographica C, 2002; COD 2013035). The relaxed volume is 0.9% smaller. In the measured cell, the relaxed fractional coordinates put every atom within 0.06 Å of its measured place.", "Measured: volume 12.41 Å³/atom (293 K, diffraction)."], "notes_on_the_results": {"notes": ["Through its 8 O, Na shares a face with 1 Fe, edges with 2 Zn, 2 Fe and 2 P, and corners with 1 Zn and 4 P. Through its 6 O, Zn shares a face with 1 Fe, edges with 2 Na and 1 P, and corners with 1 Na, 1 Fe and 4 P. Through its 6 O, Fe1 shares faces with 1 Na and 1 Zn, an edge with 1 Na, and corners with 1 Zn and 6 P. Through its 4 O, Fe2 shares an edge with 1 Na, and corners with 4 P. Through its 4 O, P1 shares an edge with 1 Na, and corners with 1 Na, 2 Zn and 3 Fe. Through its 4 O, P2 shares edges with 1 Na and 1 Zn, and corners with 1 Na and 4 Fe. Through its 4 O, P3 shares corners with 2 Na, 2 Zn and 3 Fe.", "The formation energy is relative to bcc Na, hcp Zn, Fe's fitted energy, black P (measured enthalpies usually start from red P or else from white P, which lies higher) and O₂'s fitted energy.", "The FePO₄ in the mixture lies 17 meV per atom below a measured form, which is in space group P3_121 (COD 1518115).", "The relaxed crystal is itself among the listed phases, one from the Materials Project, and the Materials Project or the COD lists a sample in its space group.", "Occupations of the d shells' natural orbitals, out of 1 for each spin, with U = 2.5 eV on Fe: Fe1, majority 1.00 × 2, 0.99 × 3 and minority 0.23, 0.20, 0.10, 0.09, 0.08; Fe2, majority 0.99 × 5 and minority 0.21, 0.17 × 2, 0.12, 0.11.", "The band gap runs from the top of the valence bands at a point near k = (0.25, 0.44, 0) in the spin of the positive moments to the bottom of the conduction bands at Γ in the other. The least direct gap within one spin lies at a point near k = (0, 0.21, 0). Here k is in the reciprocal axes of the conventional cell."]}, "run_times": {"relaxation_and_ground_state": ["The learned potential PET-OMat, first guess at the structure, which DFT may not use (76 atoms): 23 s on 4 vCPUs (AMD EPYC).", "r²SCAN+U single point, 53 runs: from 21 s (76 atoms, 12 k-points, spin-polarised, light settings) to 2.8 min (152 atoms, 24 k-points, spin-polarised) on 16 vCPUs, summing to 44 min.", "r²SCAN+U relaxation (76 atoms, 12 k-points, spin-polarised, 7 steps): 70 s on 16 vCPUs (AMD EPYC).", "r²SCAN+U single point with band energies, 2 runs (76 atoms, 48 k-points, spin-polarised): 6.8 min (bands at 29 k-points) and 8.0 min (bands at 58 k-points) on 16 vCPUs.", "Together these used 16 vCPU-hours."]}}